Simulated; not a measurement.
{"formula": "TeCl4", "space_group": "C2/c", "property": "relaxed structure and ground state", "method": {"name": "SCAN", "program": "VASP 6.6.1", "in_general": "The crystal is relaxed with density functional theory in VASP, a plane-wave PAW code, using SCAN, a meta-GGA functional, with spin. DFT starts from a learned potential's guess (PET-MAD or PET-OMat) where that lies near the starting structure, and from the starting structure too where the guess goes far. A few collinear magnetic orders are tried wherever a moment survives, and the relaxation keeps the starting symmetry unless such an order lowers it. All this is at 0 K, for perfectly ordered crystals, without zero-point energy, spin–orbit coupling, a Hubbard U or long-range dispersion forces. VASP gives the energies, forces and stresses, and our own optimiser moves the atoms and the cell, with the stress corrected for the finite cutoff."}, "values": {"volume_Å3_per_atom": 30.92, "density_g_per_cm3": 2.89, "formation_energy_eV_per_atom": -0.768, "band_gap_eV": 3.23, "least_direct_gap_eV": 3.28, "magnetic_order": "none"}, "structure": {"cell": {"a": 17.035, "b": 10.636, "c": 15.253, "beta": 116.5}, "sites": [["Te", "8f", 0.0011, 0.2342, 0.392], ["Te", "8f", 0.1419, 0.4766, 0.8198], ["Cl", "8f", 0.0001, 0.4934, 0.8764], ["Cl", "8f", 0.0002, 0.0136, 0.3773], ["Cl", "8f", 0.1108, 0.243, 0.058], ["Cl", "8f", 0.1165, 0.2409, 0.5514], ["Cl", "8f", 0.1281, 0.252, 0.3133], ["Cl", "8f", 0.1321, 0.2551, 0.812], ["Cl", "8f", 0.2448, 0.4908, 0.7564], ["Cl", "8f", 0.2458, 0.4826, 0.9859]], "relaxed_in": "SCAN", "starting_structure": "a measured one from the Crystallography Open Database", "before_relaxation": {"space_group": "C2/c", "cell": {"a": 17.076, "b": 10.404, "c": 15.252, "beta": 116.82}, "sites": [["Te", "8f", 0.0026, 0.233, 0.3911], ["Te", "8f", 0.1421, 0.4726, 0.819], ["Cl", "8f", 0.0004, 0.4872, 0.8784], ["Cl", "8f", 0.0009, 0.0115, 0.3774], ["Cl", "8f", 0.1064, 0.2408, 0.0585], ["Cl", "8f", 0.1166, 0.2384, 0.5472], ["Cl", "8f", 0.1334, 0.2482, 0.3156], ["Cl", "8f", 0.1339, 0.2503, 0.8107], ["Cl", "8f", 0.2426, 0.4855, 0.7566], ["Cl", "8f", 0.2451, 0.4745, 0.9826]]}}, "measured": ["Measured at an unlisted temperature: a = 17.076 Å, b = 10.404 Å, c = 15.252 Å and β = 116.82° (Buss and Krebs, Inorganic Chemistry 10, 2795, 1971; COD 4344202). The relaxed volume is 2.3% larger. In the measured cell, the relaxed fractional coordinates put every atom within 0.10 Å of its measured place."], "notes_on_the_results": {"notes": ["Relaxed TeCl₄: space group C2/c, 40 atoms in the primitive cell, 30.92 Å³ per atom, 2.89 g/cm³", "Neighbours: Te1 and Te2 have 6 Cl (3 at 2.35 to 2.36 and 3 at 2.89 to 2.92 Å) [TeCl₃ trigonal pyramid]. Cl1 and Cl5 have 3 Te at 2.89 to 2.92 Å. Cl2, Cl3, Cl4, Cl6, Cl7 and Cl8 have 1 Te at 2.35 to 2.36 Å.", "The strongest bonds, judged by their lengths, form separate Te₄Cl₁₆ groups, and the shortest contact between those is Cl–Cl at 3.69 Å.", "Formation energy: −0.768 eV per atom, from trigonal Te (space group P3_121) and Cl₂ molecules.", "Magnetism: no moments survive from a start with parallel spins.", "Band gap (SCAN): 3.23 eV, indirect, from a point near k = (0.69, 0, −0.42) to the zone-boundary point k = (0.5, 0.5, 0). The least direct gap is 3.28 eV, at a point near k = (0.64, 0.43, −0.02). Here k is in the reciprocal axes of the conventional cell."]}, "run_times": {"this_calculation": ["The learned potential PET-MAD, first guess at the structure, which DFT may not use (40 atoms): 17 s on 4 vCPUs (AMD EPYC).", "VASP, SCAN single point (40 atoms, 9 k-points, spin-polarised, light settings): 7.0 min on 16 vCPUs (AMD EPYC).", "The learned potential PET-OMat, finite-difference Hessian to precondition DFT's relaxation, 2 runs (40 atoms): 17 to 22 s each on 4 vCPUs (AMD EPYC).", "VASP, SCAN relaxation (40 atoms, 9 k-points, 26 steps): 2.4 h on 16 vCPUs (AMD EPYC).", "VASP, SCAN relaxation (40 atoms, 18 k-points, 20 steps): 68 min on 32 vCPUs (Intel Xeon).", "VASP, SCAN single point with band energies (40 atoms, 15 k-points, bands at 90 k-points): 52 min on 16 vCPUs (AMD EPYC).", "Together these used 90 vCPU-hours."]}}